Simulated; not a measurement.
{"formula": "PtP2", "space_group": "Pa-3", "property": "point defect", "of": {"defect": "Si on P's site"}, "method": {"name": "r²SCAN supercell at one k-point, searched from several starting structures in PBEsol, corrected for its size, and set against HSE06's band edges", "program": "VASP 6.6.1, with our DFT code for the band edges and the permittivity, and pydefect 0.10.1 for the correction", "known_error": "Twenty-four acceptors' levels were 0.26 eV from measured ones on average, and mostly too deep; formation energies were 0.5 eV off for Schottky and Frenkel pairs, nearly all in halides, and a like calculation of neutral oxygen vacancies was 0.8 eV off."}, "notes": ["Charges from +1 to −1 were calculated, in a supercell of 48 atoms whose images lie 9.9 Å apart. There, at one mean-value k-point, away from Γ, VASP relaxed eight defect structures with PBEsol, and then, with r²SCAN, the best at each charge that the defect held. A relaxation stops, often at its first step in the second functional, once it is predicted to gain under 4 meV more in the first or 8 meV in the second, and that gain is counted. One that runs out of steps may have up to 50 meV left. The size correction (after Kumagai and Oba) uses a static permittivity of 19.9.", "This method can miss carriers that trap themselves on low-spin Co in its oxides, so it may miss one on Pt here, and a shallow level may in truth be deep.", "Only the nearest neighbours are listed, so longer bonds may be left out.", "The remaining notes are on the crystal's structure and ground state.", "The gap in r²SCAN is typically 20 to 30% too narrow, by our tests."], "caution": "The crystal's structure or ground state is in some doubt; see the notes after the results.", "structure": {"cell": {"a": 5.725}, "sites": [["Pt", "4a", 0, 0, 0], ["P", "8c", 0.39, 0.39, 0.39]], "relaxed_in": "r²SCAN", "starting_structure": "a measured one from the Crystallography Open Database"}, "values": {"host_band_gap_eV": 1.68, "stable_charges": [0, -1], "transition_levels": [{"charges": "0/-1", "above_valence_band_eV": 0.01, "below_conduction_band_eV": 1.67, "kind": "shallow acceptor"}], "formation_energy_with_fermi_level_at_valence_band_top_eV": {"0": 0.83, "-1": 0.83}, "formation_energy_with_fermi_level_in_mid_gap_eV": -0.01, "growth_for_these_energies": {"favours_the_defect": "most", "chemical_potentials_from_elements_at_0_K_eV": {"Si": -0.12, "P": -0.56}, "in_equilibrium_with": ["solid PtSi from the Materials Project", "solid PtSi₃P₂ from the Materials Project"]}}, "ground_state": {"method": "r²SCAN", "program": "our DFT code", "energy_above_hull_meV_per_atom": 0, "magnetic_order": "none"}, "notes_on_the_results": {"notes": ["Aligned by the mean electrostatic potential, HSE06's valence-band top lies 0.25 eV below r²SCAN's, and its conduction-band bottom 0.11 eV above r²SCAN's, whose gap is 1.32 eV with the supercell's settings. These values leave out spin–orbit coupling, which hardly changes the ground state's gap. Unless it is said below, a deep level stays put while those edges move, so its depth changes by that edge's shift.", "The level (0/−1) is shallow: no deeper state of its hole was found by a search that began in PBEsol, and a hydrogen-like model with a calculated band mass of 0.24 free-electron masses binds it by under 0.01 eV.", "At a charge of −1, it has 1 P at 2.23 Å and 3 Pt at 2.42 Å, where P had 1 P at 2.18 Å and 3 Pt at 2.40 Å.", "With the Fermi level less than 0.85 eV below the conduction-band bottom its energy is below zero, so it would form until it had pushed the Fermi level back.", "The remaining notes are on the crystal's structure and ground state.", "Learned potentials relaxed some other structures of this formula and put them higher, and DFT didn't calculate them, so one may still be lower."]}, "run_times": {"this_property": ["Our DFT code, r²SCAN single point (12 atoms, 54 k-points): 6 s on 4 vCPUs (AMD EPYC).", "Our DFT code, HSE06 single point with band energies (12 atoms, 5×5×5 k-mesh, bands at 4 k-points): 63 s on 16 vCPUs (AMD EPYC).", "Our DFT code, r²SCAN single point with band energies (12 atoms, 5×5×5 k-mesh, bands at 4 k-points): 5 s on 4 vCPUs (AMD EPYC).", "Our DFT code, r²SCAN DFPT Γ-point phonons, permittivity and Born charges with their ground state (12 atoms, 5×5×5 k-mesh, 8×8×8 k-mesh for the density and further k-points of its own for the field's response): 48 s on 16 vCPUs (AMD EPYC).", "pydefect, finite-size charge corrections, 7 runs: 2 s each on 4 vCPUs (Intel Xeon), summing to 14 s.", "Its runs, timed or not, include those on the perfect crystal, and any on an element, but not those behind its hull of competing phases."]}}